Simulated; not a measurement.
{"property": "energy of a planar fault", "host": "InP", "host_structure": "zinc-blende", "fault": "antiphase boundary on (1 1 0)", "condition": "−3% of normal strain", "series": ["The antiphase boundary on (1 1 0) in zinc-blende InP, by normal strain"], "definition": "The energy is the excess over the perfect crystal, for each unit of the fault's area. The two elements change places across the boundary, so that as built like atoms bond, as many of each. As it relaxed, its two sides moved 0.7 Å sideways from the ideal structure's. The strain lies along the normal, with the plane's lattice held, and the crystal free to shear. Every functional's energy is at r²SCAN's constant normal stress, and counts the work done against that, which is most of the strain's effect, so their agreement on it says little.", "method": "r²SCAN, with plane waves and PAW, in a periodic cell of 56 atoms with no vacuum, and two boundaries in its 57 Å. Its structure was searched for in the unstrained neutral crystal. The learned potential PET-MAD relaxed 4 shaken starts, and 4 in cells doubled in the plane. r²SCAN relaxed the ideal structure, the potential's lowest and a shake of the best, with the atoms and the cell's third vector free. No atom was added or removed. The best was then shaken and relaxed again with the normal strain, so a quite different form that this favours would be missed. The plane waves faded out smoothly about a cutoff of 360 eV, with Gaussian smearing of 0.01 eV, and energies are taken to zero width. It was relaxed on 7×5×1 k-points, and its energy is on 11×8×1. The DFT code's search for lower electronic states ran on each final structure, and included magnetic ones. HSE06, PBEsol and LDA repeated it as single points on r²SCAN's structures, at 300, 300 and 300 eV. The structures were scaled by 0.995 for PBEsol and 0.987 for LDA, which brings the pure host to that functional's own volume. HSE06 took the coarser mesh, and its energies add r²SCAN's change from that to the finer one. TASK gave band edges alone. There is no spin–orbit coupling, and no vibration or temperature. Neighbours are listed out to 3.12 Å, or to 1.22 times the nearest one's distance if that is more.", "known_errors": "Boundaries of this sort haven't been checked against measurements. Cells half as long again moved 14 faults' energies by 1.2 mJ/m² (0.5%) on average, and at most by 9 (2.5%). A search with about three times the starts changed none of 19 boundaries drawn at random. The effect of strain or of carriers hasn't been checked against measurements.", "fault_energy_mJ_per_m2": {"r2SCAN": 476, "HSE06": 471, "PBEsol": 386, "LDA": 380}, "agreement": "The methods agree on the sign. They span 96, or 22% of their mean size.", "band_edges": {"about": "These are one-electron levels of the repeated cell, with no exciton. Each shift is from the perfect crystal's edge, aligned by the atoms' potentials midway between faults, and a narrowing over the gap means that the bands overlap. r²SCAN looked for the edges at the crystal's valleys and along lines of the plane's zone, and the other functionals took its best k-points, which are in the cell's first two reciprocal vectors. A share is a level's within 4 Å of a fault's middle, where 29% of the atoms lie. A level that the fault binds weakly or repels depends on the faults' spacing. A shift away from the gap comes from the repetition, and a lone fault has none. Against 12 measured falls of an exciton's energy at stacking faults, HSE06's narrowing had a median error of 23% (0.03 eV). It was within 15% for six of seven faults in 4H-SiC and 78% too large for the (4,1) fault, and 31 to 52% too small in GaN, ZnO and GaAs. Other boundaries' levels weren't checked. Cells half as long again moved five narrowings by 0.02 eV (14%) on average, and more than doubled 3C-SiC's, which is polar.", "HSE06": {"perfect_gap_eV": 1.374, "narrowing_eV": 0.324, "last_filled_level": {"shift_eV": 0.348, "share_near_a_fault": 0.56, "k_in_the_plane": [0.0, 0.0]}, "first_empty_level": {"shift_eV": 0.024, "share_near_a_fault": 0.23, "k_in_the_plane": [0.0, 0.0]}}, "r2SCAN": {"perfect_gap_eV": 1.046, "narrowing_eV": 0.303, "last_filled_level": {"shift_eV": 0.321, "share_near_a_fault": 0.55, "k_in_the_plane": [0.0, 0.0]}, "first_empty_level": {"shift_eV": 0.018, "share_near_a_fault": 0.23, "k_in_the_plane": [0.0, 0.0]}}, "TASK": {"perfect_gap_eV": 1.832, "narrowing_eV": 0.495, "last_filled_level": {"shift_eV": 0.423, "share_near_a_fault": 0.61, "k_in_the_plane": [0.0, 0.0]}, "first_empty_level": {"shift_eV": -0.073, "share_near_a_fault": 0.79, "k_in_the_plane": [0.0, 0.5]}}, "agreement_on_the_narrowing": "The methods agree on the sign. They span 0.192, or 51% of their mean size."}, "at_the_fault_r2SCAN": {"energy_for_each_cell_of_the_plane_meV": 733.4, "area_of_that_cell_ang2": 24.67, "on_the_coarser_mesh_mJ_per_m2": 476, "expansion_along_the_normal_ang": 0.003, "nearest_inequivalent_atoms": [{"element": "In", "height_ang": -5.11, "neighbours_ang": "1 P at 2.511, 1 P at 2.518, 2 P at 2.539", "bader_charge_e": 0.97}, {"element": "P", "height_ang": -5.02, "neighbours_ang": "1 In at 2.534, 3 In at 2.539", "bader_charge_e": -0.97}, {"element": "P", "height_ang": -3.11, "neighbours_ang": "1 In at 2.511, 1 In at 2.523, 2 In at 2.536", "bader_charge_e": -0.98}, {"element": "In", "height_ang": -2.99, "neighbours_ang": "3 P at 2.537, 1 P at 2.571", "bader_charge_e": 0.97}, {"element": "In", "height_ang": -0.98, "neighbours_ang": "1 P at 2.523, 2 P at 2.577, 1 In at 2.722", "bader_charge_e": 0.67}, {"element": "P", "height_ang": -0.98, "neighbours_ang": "1 P at 2.199, 1 In at 2.571, 2 In at 2.577", "bader_charge_e": -0.66}]}, "perfect_crystal_r2SCAN": {"space_group": "F-43m (216)", "unstrained_cell_to_which_the_indices_refer": {"a_ang": 5.907, "b_ang": 5.907, "c_ang": 5.907, "alpha": 90.0, "beta": 90.0, "gamma": 90.0}, "bulk_modulus_at_fixed_shape_and_sites_GPa": 68, "unstrained_gap_eV": 1.03, "stress_xx_yy_zz_GPa_tension_positive": [-1.0, -1.7, -3.9], "atoms": [{"element": "In", "neighbours_ang": "2 P at 2.526, 2 P at 2.540", "bader_charge_e": 0.98}, {"element": "P", "neighbours_ang": "2 In at 2.526, 2 In at 2.540", "bader_charge_e": -0.98}]}, "structure_r2SCAN": {"space_group": "Pnnm (58)", "cell_ang": [[4.177, 0.0, 0.0], [0.0, 5.907, 0.0], [0.0, 0.0, 56.728]], "atoms_ang": ["In 2.087 3.305 1.002", "P -0.001 4.750 1.027", "In -0.001 0.350 3.056", "P 2.087 1.795 3.026", "In 2.087 3.306 5.045", "P -0.001 4.752 5.087", "In -0.001 0.350 7.123", "P 2.087 1.793 7.063", "In 2.087 3.313 9.070", "P -0.001 4.754 9.164", "In -0.001 0.372 11.196", "P 2.087 1.805 11.078", "In 2.087 3.163 13.204", "P -0.001 4.673 13.204", "P -0.001 -0.236 15.164", "In 2.087 1.274 15.164", "P 2.087 2.632 17.290", "In -0.001 4.066 17.173", "P -0.001 -0.316 19.204", "In 2.087 1.125 19.298", "P 2.087 2.645 21.305", "In -0.001 4.087 21.245", "P -0.001 -0.314 23.282", "In 2.087 1.131 23.323", "P 2.087 2.643 25.342", "In -0.001 4.087 25.312", "P -0.001 -0.312 27.341", "In 2.087 1.133 27.366", "P 2.087 2.641 29.391", "In -0.001 4.086 29.366", "P -0.001 -0.311 31.390", "In 2.087 1.134 31.420", "P 2.087 2.639 33.450", "In -0.001 4.085 33.409", "P -0.001 -0.309 35.427", "In 2.087 1.134 35.487", "P 2.087 2.637 37.528", "In -0.001 4.078 37.434", "P -0.001 -0.321 39.442", "In 2.087 1.112 39.559", "P 2.087 2.718 41.568", "In -0.001 4.228 41.568", "In -0.001 0.210 43.528", "P 2.087 1.720 43.528", "In 2.087 3.325 45.536", "P -0.001 4.759 45.653", "In -0.001 0.359 47.662", "P 2.087 1.800 47.568", "In 2.087 3.304 49.609", "P -0.001 4.746 49.669", "In -0.001 0.353 51.687", "P 2.087 1.798 51.645", "In 2.087 3.304 53.676", "P -0.001 4.748 53.706", "In -0.001 0.352 55.730", "P 2.087 1.796 55.705"]}, "run_times": ["r²SCAN relaxation of the perfect crystal, in the DFT code (2 atoms): 7 s on 8 vCPUs (AMD EPYC).", "a search of a boundary's structures on the learned potential PET-MAD (56 atoms): 46 s on 16 vCPUs (AMD EPYC).", "r²SCAN relaxation of a fault, with single points of it and of the perfect crystal, in the DFT code (56 atoms): 453 s on 16 vCPUs (AMD EPYC).", "r²SCAN relaxation of a fault under its strain or carriers, with single points of it and of the perfect crystal, in the DFT code (56 atoms): 390 s on 16 vCPUs (AMD EPYC).", "HSE06 single points on r²SCAN's structures, in the DFT code (56 atoms): 416 s on 16 vCPUs (AMD EPYC).", "PBEsol search for the perfect crystal's volume, in the DFT code (2 atoms): 4 s on 8 vCPUs (AMD EPYC).", "PBEsol single points on r²SCAN's structures, in the DFT code (56 atoms): 143 s on 16 vCPUs (AMD EPYC).", "LDA search for the perfect crystal's volume, in the DFT code (2 atoms): 4 s on 8 vCPUs (AMD EPYC).", "LDA single points on r²SCAN's structures, in the DFT code (56 atoms): 487 s on 16 vCPUs (Intel Xeon).", "TASK single points on r²SCAN's structures, in the DFT code (56 atoms): 490 s on 16 vCPUs (Intel Xeon)."]}